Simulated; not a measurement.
{"formula": "Ag2Ta2O7", "space_group": "Fd-3m", "property": "electric field gradients and quadrupole couplings", "method": {"name": "r²SCAN", "program": "dft", "known_error": "In our tests on 74 crystals, none a known magnet or with a U, 83 quadrupole couplings lay typically 10% from the measured ones, but small ones can be far off, and in four salts with nearly degenerate d orbitals Fe's Mössbauer splittings were mostly 1.6 to 3 times too large."}, "notes": ["The gradients are for atoms at rest. Vzz is the tensor's principal value of largest size. A coupling is the size of eQVzz/h, for the isotope's tabulated quadrupole moment Q (Stone, IAEA, INDC(NDS)-0833, 2021). A site's number counts its element's sites in the structure's order.", "Spin–orbit coupling is left out, which can move the gradients at and beside Ta. In our tests it moved some heavy elements' by next to nothing, and Bi's in Bi₂Se₃ by over half.", "The gradients are those of the magnetic state, whose order, uneven filling of the orbitals or slight distortion can give a site a gradient or an asymmetry that the structure's symmetry forbids. Where it makes a site's atoms differ, the largest is given. An NQR line leaves out the hyperfine field of that order, which would split it.", "The remaining notes are on the crystal's structure and ground state.", "Without a U, r²SCAN can turn an insulating oxide or halide with moments into a metal.", "r²SCAN can give a metal moments that are too large, or that the real one lacks, and can choose the wrong order."], "caution": "Some of these results are doubtful; see the notes after them.", "structure": {"origin_choice": 2, "cell": {"a": 10.397}, "sites": [["Ag", "16c", 0, 0, 0], ["Ta", "16d", 0.5, 0.5, 0.5], ["O", "8a", 0.125, 0.125, 0.125], ["O", "48f", 0.4327, 0.125, 0.125]], "relaxed_in": "r²SCAN", "starting_structure": "a calculated one from the Alexandria database"}, "values": {"sites": {"Ag": {"Vzz_1e21_V_per_m2": 9.83, "asymmetry": 0.0}, "Ta": {"Vzz_1e21_V_per_m2": 6.79, "asymmetry": 0.0, "isotope": "181Ta", "quadrupole_coupling_size_MHz": 520, "highest_NQR_line_MHz": 111}, "O1": {"Vzz_1e21_V_per_m2": 0.0}, "O2": {"Vzz_1e21_V_per_m2": 0.5, "asymmetry": 0.45, "Vzz_axis": "along ⟨100⟩", "isotope": "17O", "quadrupole_coupling_size_MHz": 0.307, "highest_NQR_line_MHz": 0.089}}}, "ground_state": {"method": "r²SCAN", "program": "dft", "energy_above_hull_meV_per_atom": 72, "magnetic_order": "ferromagnetic", "kind_of_order_is_decided_in_this_method": false}, "notes_on_the_results": {"notes": ["By Löwdin's projections, O2's p orbital along the axis of Vzz holds 1.67 electrons, and the two across it 1.66 each on average. These counts move charge from anions to cations, so they compare only between sites with like neighbours, and to about 0.03 electron. In our tests an imbalance of under 0.2 electron followed the gradient poorly.", "At Ag and Ta, a coarser mesh of k-points may change the gradient by up to a quarter, or by 0.04 × 10²¹ V/m² where it is small.", "The remaining notes are on the crystal's structure and ground state.", "The magnetic order is undecided, since the lowest states are too close to rank with confidence."]}, "run_times": {"this_property": ["r²SCAN single point with electric field gradients, 2 runs (22 atoms, spin-polarised): 26 s (7×7×7 k-mesh) and 29 s (9×9×9 k-mesh) on 16 vCPUs (Intel Xeon).", "r²SCAN single point (22 atoms, 8×8×8 k-mesh, spin-polarised): 42 s on 16 vCPUs (Intel Xeon).", "Together these used 26 vCPU-minutes."]}}